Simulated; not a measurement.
{"subject": "Segregation of F as an interstitial to the coincidence interface of tetragonal MoSi2(110) with Ta-terminated WC-type TaN(0001)", "series": ["Guests as interstitials at the coincidence interface of tetragonal MoSi2(110) with Ta-terminated WC-type TaN(0001), in which the guest changes", "F as an interstitial at the interfaces of MoSi2 (C11b), in which the other material or the faces that meet changes"], "method": "Plane-wave PAW r²SCAN, at a cutoff of 570 eV, with no spin–orbit coupling, zero-point energy or entropy. The periodic cell has 135 sites and one guest for every 0.71 nm² of the interface, 9.0 Å from its images. Its size is fixed, and its second interface, whose atoms are held, is 13.6 Å away across the MoSi2. The learned potential PET-MAD proposed forms at the interface from 66 starts. r²SCAN relaxed 6 of those forms, mostly the likeliest to be lowest. The perfect crystal, in a cell of 81 sites, was searched likewise. Throughout, the perfect crystal included, the guest is an added atom. It may prefer another sort of site, which isn't compared here. A guest beside a vacancy wasn't tried, and a large one may lie lower there. Nor was it tried on the sites of the TaN or inside that, where it may lie lower. Relaxations ran to 0.015 eV/Å, looser than the program's default, on 6 k-points with a Gaussian smearing of 0.25 eV. Each energy is a single point on 34 k-points, at a smearing of 0.15 eV, with a search for lower electronic states, extrapolated to no smearing. In those the program solves a few k-points and interpolates to the rest, which isn't its default, and the search's trials take a coarser mesh. The other cells' meshes are about as dense. The other methods are such single points on r²SCAN's lowest structures, scaled to their own volume of MoSi2: PBEsol (510 eV, lengths × 0.9978) and RPBE (510 eV, lengths × 1.0101). Neighbours are an element's atoms up to 1.25 times as far as its nearest. A segregation energy is a form's energy less that of the guest's lowest form in the perfect crystal, so a negative one means that the interface binds it. The perfect crystal's lowest form was also relaxed in r²SCAN in a cell of 432 sites. That changes its lowest energy by -0.17 eV in r²SCAN, -0.16 eV in PBEsol and -0.16 eV in RPBE, and the segregation energies count from there. Whether the guest would dissolve or precipitate isn't tested.", "known_errors": "In our tests on 6 cases at interfaces, twice the area moved the lowest segregation energy by 0.04 eV on average (8% of the mean size, and at most 0.11 eV), and the change in the work of separation by 0.07 eV on average (8% of the mean size, and at most 0.18 eV). Harder searches on other potentials found a form over 0.05 eV lower, in the bulk or at the interface, in none of 20 random cases, and on the faces in 4 of 20. None of those tests had a compound wire or SiO2. An added guest in a conducting compound has many forms. In MoSi2 and WSi2 a defect's energy can converge slowly with the cell's size. So a weak binding's sign may differ at a lower coverage. ", "lab_check": "Too few measurements could be compared to pass or fail our segregation energies at interfaces. Against the only one, a loosely measured enthalpy at Al's interface with Al₂O₃, r²SCAN bound the guest too weakly, by 57% of the measured size.", "clean_interface": {"method": "r²SCAN", "surface_cells_of_wire_and_partner": [4, 9], "angle_between_their_shortest_lattice_vectors_deg": 0.1, "wire_strain_percent": 0, "partner_principal_strains_percent": [2.8, 2.5], "wire_thickness_A": 13.6, "partner_thickness_A": 11.0, "wire_atoms_in_a_full_layer": 12, "wire_atoms_added_at_the_interface": 0, "wires_outer_layers": [{"atoms": 12, "spacing_from_the_partners_first_layer_A": 2.36}], "pairs_across_the_interface": {"Mo-N": {"shortest_A": 3.85}, "Mo-Ta": {"shortest_A": 2.56, "within_3.89_A": {"pairs_per_nm2": 24.0, "mean_A": 3.26}}, "Si-N": {"shortest_A": 3.72}, "Si-Ta": {"shortest_A": 2.53, "within_3.37_A": {"pairs_per_nm2": 25.4, "mean_A": 2.82}}}, "work_of_separation_J_m2": 4.58, "work_of_parting_one_layer_within_the_wire_J_m2": 3.77, "found_by": "learned potentials' searches over translations and the number of the wire's formula units, with the lowest forms relaxed in r²SCAN. The orientation and termination were chosen, and the interface was kept sharp."}, "in_the_perfect_crystal": [{"form": "interstitial", "r²SCAN": {"nearest_site_of_the_clean_cell_A": 0.96, "guest_to_neighbours_A": {"Si": [1.57], "Mo": [1.97]}, "guest_Voronoi_volume_A3": 10.6, "largest_move_of_the_host_A": 0.62, "guest_Bader_charge_e": -0.98}}, {"form": "interstitial", "r²SCAN": {"nearest_site_of_the_clean_cell_A": 1.03, "guest_to_neighbours_A": {"Si": [1.68], "Mo": [2.13, 2.13]}, "guest_Voronoi_volume_A3": 10.2, "largest_move_of_the_host_A": 0.65, "guest_Bader_charge_e": -0.97, "above_the_lowest_eV": 0.08}}], "at_the_interface": [{"form": "interstitial, 0.9 Å from the plane, towards the TaN", "such_places_per_nm2": 1.41, "r²SCAN": {"nearest_site_of_the_clean_cell_A": 1.6, "guest_to_neighbours_A": {"Ta": [2.0, 2.04, 2.04], "N": [2.47, 2.49, 2.52], "Si": [2.67, 3.02, 3.07], "Mo": [2.71]}, "guest_Voronoi_volume_A3": 11.1, "largest_move_of_the_host_A": 0.4, "guest_Bader_charge_e": -0.81, "segregation_energy_eV": -3.95}}, {"form": "interstitial, 0.9 Å from the plane, towards the TaN", "such_places_per_nm2": 1.41, "r²SCAN": {"nearest_site_of_the_clean_cell_A": 1.57, "guest_to_neighbours_A": {"Ta": [2.01, 2.04, 2.04], "N": [2.49, 2.51, 2.58], "Mo": [2.58], "Si": [2.75, 2.92, 3.02]}, "guest_Voronoi_volume_A3": 11.1, "largest_move_of_the_host_A": 0.45, "guest_Bader_charge_e": -0.81, "segregation_energy_eV": -3.72}}, {"form": "interstitial, 1.0 Å from the plane, towards the TaN", "such_places_per_nm2": 1.41, "r²SCAN": {"nearest_site_of_the_clean_cell_A": 1.67, "guest_to_neighbours_A": {"Ta": [1.98, 2.01, 2.01], "N": [2.42, 2.43, 2.47], "Si": [2.59, 2.8]}, "guest_Voronoi_volume_A3": 10.8, "largest_move_of_the_host_A": 0.31, "guest_Bader_charge_e": -0.81, "segregation_energy_eV": -3.5}}, {"form": "interstitial, 0.9 Å from the plane, towards the TaN", "such_places_per_nm2": 1.41, "r²SCAN": {"nearest_site_of_the_clean_cell_A": 1.73, "guest_to_neighbours_A": {"Ta": [2.0, 2.01, 2.03], "N": [2.48, 2.49, 2.54], "Si": [2.51, 2.97]}, "guest_Voronoi_volume_A3": 11.2, "largest_move_of_the_host_A": 0.39, "guest_Bader_charge_e": -0.82, "segregation_energy_eV": -3.33}}, {"form": "interstitial, 0.7 Å from the plane, towards the TaN", "such_places_per_nm2": 1.41, "r²SCAN": {"nearest_site_of_the_clean_cell_A": 1.69, "guest_to_neighbours_A": {"Ta": [2.07, 2.07, 2.09], "Mo": [2.25], "N": [2.63, 2.63, 2.64], "Si": [2.66, 2.88, 2.99]}, "guest_Voronoi_volume_A3": 11.0, "largest_move_of_the_host_A": 0.53, "guest_Bader_charge_e": -0.81, "segregation_energy_eV": -3.2}}, {"form": "interstitial, 1.0 Å from the plane, towards the TaN", "such_places_per_nm2": 1.41, "r²SCAN": {"nearest_site_of_the_clean_cell_A": 1.67, "guest_to_neighbours_A": {"Ta": [2.01, 2.01, 2.02], "N": [2.44, 2.45, 2.52], "Si": [2.6, 3.03, 3.14], "Mo": [2.75]}, "guest_Voronoi_volume_A3": 10.9, "largest_move_of_the_host_A": 0.34, "guest_Bader_charge_e": -0.82, "segregation_energy_eV": -2.88}}], "lowest_form": {"segregation_energy_eV": {"r²SCAN": -3.95, "PBEsol": -3.83, "RPBE": -3.64}, "agreement": "The methods agree on the sign. In r²SCAN, PBEsol and RPBE the interface binds the guest. They span 0.31 eV, or 8% of the largest."}, "cohesion": {"method": "The cell is parted between its two materials by 13 Å of vacuum, with a dipole correction, and relaxed. The change in the work of separation is the guest's energy on the faces less that in its lowest form at the interface (Rice and Wang's measure), so a positive one strengthens it and a negative one embrittles it. This is ideal brittle parting, with no plasticity, and it matters only as far as the guest gathers there. r²SCAN relaxed 4 of the potential's forms on the faces. The two materials stay joined at the cell's second interface.", "lab_check": "This sort missed its lab check, of the sign of a guest's effect on adhesion. With the guest in the lowest form that counted on either face, r²SCAN (in some cases r²SCAN+rVV10) had the right sign in 12 of 13 cases where it lowers a measured adhesion, and in 6 of 11 where it raises one (3 of 11 before we found values on oxides' faces unsound, and stopped counting them). With the guest kept on the wire's face those were 9 of 13 and 9 of 11. Most of the measurements are loose, and a bare face can be far more reactive than a real one.", "doubts": ["Some of these results are doubtful; see the notes after them."], "with_the_guest_on_the_face_of_the_wire": {"form": "added, 2.0 Å beyond the outermost plane of the face of MoSi2", "r²SCAN": {"guest_to_neighbours_A": {"Si": [1.65]}, "largest_move_of_the_host_A": 0.36, "guest_Bader_charge_e": -0.9, "change_in_work_function_eV": 0.42, "segregation_energy_eV": -6.2}, "change_in_work_of_separation_eV_per_guest": {"r²SCAN": -2.25, "PBEsol": -2.38, "RPBE": -2.62}, "at_this_coverage": {"r²SCAN": {"J_m2": -0.51, "percent_of_the_clean_work": -11.1}}, "agreement": "The methods agree on the sign. In r²SCAN, PBEsol and RPBE it lowers the work of this parting, which isn't the easiest. They span 0.37 eV, or 14% of the largest."}, "with_the_guest_on_the_face_of_the_other_material": {"form": "added, 1.3 Å beyond the outermost plane of the face of TaN", "r²SCAN": {"guest_to_neighbours_A": {"Ta": [2.21, 2.21, 2.22], "N": [2.74]}, "largest_move_of_the_host_A": 0.05, "guest_Bader_charge_e": -0.78, "change_in_work_function_eV": -0.1, "segregation_energy_eV": -7.58}, "change_in_work_of_separation_eV_per_guest": {"r²SCAN": -3.63, "PBEsol": -3.68, "RPBE": -3.69}, "at_this_coverage": {"r²SCAN": {"J_m2": -0.82, "percent_of_the_clean_work": -17.9}}, "agreement": "The methods agree on the sign. In r²SCAN, PBEsol and RPBE it lowers the work of separation of the interface. They span 0.06 eV, or 2% of the largest."}, "notes_on_the_results": {"doubts": ["In r²SCAN, on the faces, the cell without the guest is magnetic, which may be an artefact.", "The clean MoSi2 parts more easily within itself, so this isn't where the joint would break, and its own atoms may also gain by staying on the other face."]}}, "structure": {"about": "The lowest form at the interface, relaxed in r²SCAN, in Å, from the guest outwards. The interface is normal to z.", "cell": [[9.035, 0.0, 0.0], [4.496, 7.837, 0.0], [-0.118, 0.205, 24.664]], "atoms": "F 0.00 0.00 0.00; Ta 0.03 -1.99 0.19; Ta 1.71 1.10 0.22; Ta -1.70 1.11 0.21; N -1.54 -0.82 1.74; N 1.57 -0.83 1.74; N 0.01 1.88 1.68; Si -0.01 -1.23 -2.37; Mo 0.02 1.42 -2.30; Si -2.23 -0.03 -2.04; Si 2.29 -0.01 -2.04; Ta -2.97 -1.64 0.31; Ta 2.99 -1.65 0.31; Ta 0.02 -1.66 3.10; Ta -1.49 0.95 3.11; Ta 1.51 0.95 3.11; Ta 0.00 3.59 0.14; N 0.03 -3.44 1.74; N -3.03 1.82 1.75; N 3.04 1.82 1.75; Si -2.14 2.67 -2.10; Mo -2.24 -2.57 -2.16; Si 2.18 2.69 -2.09; Mo 2.30 -2.58 -2.15; Si 0.01 -3.79 -2.03; Si -1.12 0.71 -4.41; Mo 1.18 -0.61 -4.42; Ta 4.53 0.82 0.38; Ta -2.99 -1.67 3.14; Ta 3.03 -1.67 3.15; Ta 3.07 3.55 0.26; Ta 0.00 3.56 3.09; N -2.99 -3.40 1.68; N -1.48 -0.78 4.55; N 1.52 -0.78 4.56; N 0.01 1.82 4.54; N -4.51 -0.84 1.79; Si -1.12 -1.93 -4.44; Si 1.15 2.01 -4.42; Si -4.48 -1.17 -1.89; Mo 4.53 1.51 -2.12; Mo -3.36 -0.59 -4.38; Si 1.17 -3.22 -4.39; Si 3.43 0.72 -4.33; Ta 3.01 3.55 3.12; Ta 4.53 0.94 3.17; Mo -1.13 3.33 -4.44; N 0.03 -3.39 4.55; N -2.99 1.83 4.57; N 3.02 1.83 4.56; Si 3.42 -1.90 -4.38; Ta 0.03 -1.65 5.98; Ta 1.53 0.97 5.98; Ta -1.48 0.97 6.00; Si -4.48 -3.79 -2.39; Si -3.33 -3.19 -4.45; N -2.99 -3.40 4.54; N -4.51 -0.79 4.59; Mo 3.40 3.32 -4.41; Si 0.05 -1.26 -6.67; Mo 0.02 1.34 -6.67; Ta -2.99 -1.64 5.97; Ta 3.03 -1.65 6.02; Ta 5.96 3.55 0.24; Ta 0.00 3.58 5.96; Si -2.25 0.03 -6.64; Si 2.28 0.03 -6.67; N -6.00 -3.40 1.68; Si 5.65 2.01 -4.37; Mo -2.23 -2.57 -6.68; Mo 2.29 -2.57 -6.67; Si -2.24 2.65 -6.68; Si 2.30 2.65 -6.66; Ta 3.01 3.58 5.96; N -1.46 -0.76 7.40; Ta 4.53 0.97 6.01; N 0.03 1.84 7.40; N 1.53 -0.76 7.44; Ta 6.03 3.55 3.13; Si 0.02 -3.90 -6.66; Si -4.48 -1.26 -6.64; N 0.03 -3.39 7.39; Mo 4.54 1.34 -6.66; N -2.98 1.85 7.41; N 3.03 1.86 7.39; N -6.00 -3.40 4.56; N -3.03 -3.35 7.32; N -4.48 -0.76 7.43; Si -4.50 -3.89 -6.68; Si -1.09 0.68 -8.91; Ta 0.04 -1.69 8.85; Mo 1.15 -0.63 -8.93; Ta 1.58 0.97 8.85; Ta -1.44 0.97 8.94; Si 1.15 1.97 -8.92; Si -1.11 -1.96 -8.94; Ta 6.03 3.58 6.00; Ta -2.96 -1.61 8.80; Ta 0.00 3.56 8.79; Mo -3.36 -0.64 -8.91; Si 1.17 -3.25 -8.91; Mo -1.11 3.28 -8.93; Si 3.42 0.68 -8.93; Ta 3.05 -1.66 8.95; Si 3.40 -1.95 -8.91; Ta 2.91 3.67 8.74; Ta 4.57 1.05 8.85; Si -3.34 -3.25 -8.93; Mo 3.40 3.28 -8.93; N -5.99 -3.39 7.43; Si 5.65 1.97 -8.93; Mo 0.03 1.32 -11.18; Si 0.02 -1.31 -11.19; Ta 5.99 3.51 8.88; Mo 0.99 -0.45 11.25; Si -1.31 -1.76 11.11; Si -2.27 -0.02 -11.12; Si 0.97 2.19 11.12; Si 2.27 0.00 -11.20; Si -1.26 0.80 11.47; Si 1.09 -2.99 11.15; Si 3.26 0.76 11.14; Mo 2.28 -2.62 -11.16; Si -2.24 2.62 -11.19; Mo -2.22 -2.63 -11.21; Si 2.30 2.61 -11.24; Mo -3.52 -0.49 11.26; Mo -1.24 3.48 11.23; Si -3.42 2.06 11.13; Si 0.04 -3.93 -11.22; Si -3.41 -3.11 11.01; Si -4.47 -1.30 -11.12; Si 3.34 -1.79 11.46; Mo 4.54 1.29 -11.18; Mo 3.40 3.37 11.23; Si -4.48 -3.92 -11.20"}, "run_times": ["relaxations with the learned potential PET-MAD, which propose the guest's sites, 3 runs (81 to 135 atoms): 144 to 161 s each on 16 vCPUs (AMD EPYC, Intel Xeon).", "r²SCAN relaxation, 33 runs (81 to 136 atoms): 83 to 734 s each on 8 vCPUs (AMD EPYC, Intel Xeon).", "r²SCAN single point, with a search for lower electronic states, in the DFT code, 5 runs (81 to 82 atoms): 350 to 1,269 s each on 8 vCPUs (AMD EPYC, Intel Xeon).", "PBEsol stresses of the perfect crystal, for its lattice, in the DFT code (3 atoms): 20 s on 16 vCPUs (AMD EPYC).", "PBEsol single point, with a search for lower electronic states, in the DFT code, 4 runs (81 to 82 atoms): 134 to 253 s each on 8 vCPUs (AMD EPYC).", "RPBE stresses of the perfect crystal, for its lattice, in the DFT code (3 atoms): 19 s on 16 vCPUs (AMD EPYC).", "RPBE single point, with a search for lower electronic states, in the DFT code, 4 runs (81 to 82 atoms): 151 to 245 s each on 8 vCPUs (AMD EPYC).", "r²SCAN single point, with a search for lower electronic states, in the DFT code (135 atoms): 597 s on 16 vCPUs (AMD EPYC).", "r²SCAN single point, with a search for lower electronic states, in the DFT code, 9 runs (135 to 136 atoms): 45 to 163 s each on one H200.", "PBEsol single point, with a search for lower electronic states, in the DFT code, 2 runs (135 to 136 atoms): 333 to 351 s each on 16 vCPUs (AMD EPYC).", "RPBE single point, with a search for lower electronic states, in the DFT code, 2 runs (135 to 136 atoms): 334 to 386 s each on 16 vCPUs (AMD EPYC).", "r²SCAN relaxation, in which at least one calculation stopped for want of memory, 6 runs: 174 to 382 s each on 8 vCPUs (AMD EPYC, Intel Xeon).", "r²SCAN relaxation (135 atoms): 238 s on 16 vCPUs (AMD EPYC).", "r²SCAN relaxation, 5 runs (135 to 136 atoms): 16 to 38 s each on one H200.", "PBEsol single point, with a search for lower electronic states, in the DFT code, 3 runs (135 to 136 atoms): 40 to 64 s each on one H200.", "RPBE single point, with a search for lower electronic states, in the DFT code, 3 runs (135 to 136 atoms): 43 to 71 s each on one H200.", "rev-vdW-DF2 stresses of the perfect crystal, for its lattice, in the DFT code (3 atoms): 36 s on 16 vCPUs (Intel Xeon).", "rev-vdW-DF2 single point, with a search for lower electronic states, in the DFT code, 2 runs (81 to 82 atoms): 183 to 249 s each on 8 vCPUs (AMD EPYC, Intel Xeon).", "r²SCAN relaxation (433 atoms): 38 s on one H100.", "r²SCAN single point, with a search for lower electronic states, in the DFT code, 2 runs (432 to 433 atoms): 63 to 85 s each on one H100.", "PBEsol single point, with a search for lower electronic states, in the DFT code, 2 runs (432 to 433 atoms): 28 to 42 s each on one H100.", "RPBE single point, with a search for lower electronic states, in the DFT code, 2 runs (432 to 433 atoms): 26 to 42 s each on one H100.", "rev-vdW-DF2 single point, with a search for lower electronic states, in the DFT code, 2 runs (432 to 433 atoms): 29 to 45 s each on one H100."]}